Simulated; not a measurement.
{"formula": "K3CePu2O9", "space_group": "Cm", "property": "band gap", "method": {"name": "HSE06, without phonons or spin–orbit coupling", "program": "dft", "known_error": "We have no test on such magnets, and in our tests on four magnetic dioxides of actinides HSE06 missed the measured gap by 0.3 eV on average."}, "notes": ["Spin–orbit coupling, which is left out, splits a partly filled f shell, and may change this gap markedly.", "Coordinates of k are in the reciprocal axes of the conventional cell.", "The remaining notes are on the crystal's structure and ground state.", "A partly filled 5f shell has several states in r²SCAN, and a calculation can end in one that is up to 0.1 eV per atom above the lowest, with another gap and another ranking of the magnetic orders. An order of the 5f electrons can distort a crystal far more here than it really does: in our tests it strained a cubic one by 3.5%.", "r²SCAN puts the filled 5f levels of plutonium too high and the empty ones too low, so the real gap may be much wider than r²SCAN's, as it was by 1.5 to 2 eV in our tests of three dioxides.", "r²SCAN can choose the wrong magnetic order, or give one to a crystal that really has none."], "caution": "The crystal's structure or ground state is in some doubt; see the notes after the results.", "values": {"band_gap_eV": 2.16, "gap_type": "direct", "valence_top_at": "zone-boundary point k = (0.5, 0.5, −0.5)", "conduction_bottom_at": "zone-boundary point k = (0.5, 0.5, −0.5)", "least_direct_gap_eV": 2.16, "band_gap_with_spin_orbit_eV": null}, "structure": {"cell": {"a": 10.586, "b": 6.091, "c": 7.437, "beta": 90.23}, "sites": [["K", "2a", 0, 0, 0], ["K", "2a", 0.3325, 0, 0.3261], ["K", "2a", 0.6645, 0, 0.6634], ["Ce", "2a", 0.663, 0, 0.1642], ["Pu", "2a", 0.0004, 0, 0.498], ["Pu", "2a", 0.3333, 0, 0.827], ["O", "2a", 0.1414, 0, 0.6697], ["O", "2a", 0.5072, 0, 0.9801], ["O", "2a", 0.8583, 0, 0.3321], ["O", "4b", 0.0938, 0.2478, 0.3364], ["O", "4b", 0.2637, 0.234, 0.985], ["O", "4b", 0.4001, 0.2336, 0.6641]], "relaxed_in": "r²SCAN", "starting_structure": "a calculated one from the Alexandria database"}, "ground_state": {"method": "r²SCAN", "program": "dft", "energy_above_hull_meV_per_atom": 49, "band_gap_eV": 0.6, "band_gap_with_spin_orbit_eV": 0.49, "magnetic_order": "ferromagnetic", "kind_of_order_is_decided_in_this_method": false}, "notes_on_the_results": {"notes": ["Both edges belong to the majority spin.", "The conduction bands are as low at a point near k = (0.03, 0.16, −0.49), to within 0.01 eV.", "HSE06 with spin–orbit coupling isn't set up here for magnets. The change that the coupling makes in r²SCAN would leave a gap of 2.05 eV, but what it does to this partly filled shell there needn't hold in HSE06.", "The remaining notes are on the crystal's structure and ground state.", "The crystal's relaxation began in space group P-3m1 with 15 atoms in the primitive cell, and didn't keep that symmetry.", "The ground state's moments on plutonium are the spins alone, without the orbital moments that spin–orbit coupling brings. The real moments on plutonium, and their order, may be quite different, or they may vanish.", "The magnetic order is undecided, since the lowest states are too close to rank with confidence."]}, "run_times": {"this_property": ["HSE06 single point with band energies, 2 runs (15 atoms, 36 k-points, bands at 7 k-points, spin-polarised): 9.6 to 42 min each on 16 vCPUs (Intel Xeon).", "PBEsol+U single point, 3 runs (15 atoms, 16 k-points, spin-polarised): 51 s to 2.9 min each on 4 vCPUs (Intel Xeon), summing to 4.8 min.", "PBEsol+U search for the lowest filling of the orbitals (15 atoms, 16 k-points, spin-polarised, light settings): 3.5 min on 4 vCPUs (Intel Xeon).", "Together these used 14 vCPU-hours."]}}